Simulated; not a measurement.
{"formula": "Sc5SnSi2", "space_group": "I4/mcm", "property": "electric field gradients and quadrupole couplings", "method": {"name": "r²SCAN", "program": "dft", "known_error": "In our tests on 74 crystals, none a known magnet or with a U, 83 quadrupole couplings lay typically 10% from the measured ones, but small ones can be far off, and in four salts with nearly degenerate d orbitals Fe's Mössbauer splittings were mostly 1.6 to 3 times too large."}, "notes": ["The gradients are for atoms at rest. Vzz is the tensor's principal value of largest size. A coupling is the size of eQVzz/h, for the isotope's tabulated quadrupole moment Q (Stone, IAEA, INDC(NDS)-0833, 2021). A site's number counts its element's sites in the structure's order.", "Spin–orbit coupling is left out, which can move the gradients at and beside Sn. In our tests it moved some heavy elements' by next to nothing, and Bi's in Bi₂Se₃ by over half.", "The gradients are those of the magnetic state, whose order, uneven filling of the orbitals or slight distortion can give a site a gradient or an asymmetry that the structure's symmetry forbids. Where it makes a site's atoms differ, the largest is given. An NQR line leaves out the hyperfine field of that order, which would split it."], "caution": "Some of these results are doubtful; see the notes after them.", "structure": {"cell": {"a": 7.236, "c": 12.795}, "sites": [["Sc", "4c", 0, 0, 0], ["Sc", "16l", 0.1621, 0.6621, 0.1405], ["Sn", "4a", 0, 0, 0.25], ["Si", "8h", 0.3656, 0.8656, 0]], "relaxed_in": "r²SCAN", "starting_structure": "a calculated one from the Alexandria database"}, "values": {"sites": {"Sc1": {"Vzz_1e21_V_per_m2": 5.18, "asymmetry": 0.0, "Vzz_axis": "along c", "isotope": "45Sc", "quadrupole_coupling_size_MHz": 27.6, "highest_NQR_line_MHz": 5.91}, "Sc2": {"Vzz_1e21_V_per_m2": 0.94, "asymmetry": 0.12, "Vzz_axis": "at right angles to c", "isotope": "45Sc", "quadrupole_coupling_size_MHz": 5.02, "highest_NQR_line_MHz": 1.07}, "Sn": {"Vzz_1e21_V_per_m2": 2.08, "asymmetry": 0.0}, "Si": {"Vzz_1e21_V_per_m2": 2.71, "asymmetry": 0.21}}}, "ground_state": {"method": "r²SCAN", "program": "dft", "energy_above_hull_meV_per_atom": 30, "magnetic_order": "ferromagnetic"}, "notes_on_the_results": {"notes": ["At Sn and Si, a coarser mesh of k-points may change the gradient by up to a quarter, or by 0.04 × 10²¹ V/m² where it is small.", "The remaining notes are on the crystal's structure and ground state.", "DFT often gives a metal weak moments that the real one lacks, so this one's may not be real."]}, "run_times": {"this_property": ["r²SCAN single point with electric field gradients, 2 runs (16 atoms, spin-polarised): 34 s (245 k-points) and 62 s (600 k-points) on 16 vCPUs (AMD EPYC)."]}}